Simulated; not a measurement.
{"formula": "TiTaIn2", "space_group": "P4/mmm", "property": "optical response and colour of a metal", "method": {"name": "r²SCAN", "program": "dft", "known_error": "In our tests on 21 metals, its reflectance near 633 nm missed the measured one by 4 percentage points in the median, but by 19 to 28 in copper, TiN and AuAl₂, and in an earlier test by 38 in VN."}, "notes": ["The spectrum is that of independent particles, without local fields or spin–orbit coupling. The free electrons' damping isn't calculated, but taken as 0.1 eV. The transitions between bands are smeared by 0.1 eV, and their lifetimes, which would smooth peaks and dips, are left out.", "A reflectance is a flat surface's at normal incidence, and the colour is that of its mirror reflection in daylight. They and ε are means over polarisations. The film is free-standing and has that mean ε, and the sunlight is AM1.5G. The sphere is far smaller than the wavelength, and a value for a range is a mean over photon energy.", "These are the figures of the magnetic order that is given, and can change much with that order. The plasma energy and colour can be far off if the moments are false.", "The lowest plasmon is taken as the first energy at which ε₁ rises through zero with an ε₂ under 2, or under 5 if that zero is sharp. The strongest peak of energy loss can lie far higher. Over 8 eV ε₁ often grazes zero, so the plasmon can be many eV wide, and another zero could have counted. Its energy hasn't been tested against measurement."], "caution": "The crystal's structure or ground state is in some doubt; see the notes after the results.", "values": {"unscreened_plasma_energy_of_free_electrons_eV": 3.51, "least_unscreened_plasma_energy_over_polarisations_eV": 2.69, "polarisation_of_plasmon_and_onset": "across c", "lowest_plasmon_eV": 14.64, "interband_onset_eV": null, "reflectance_percent": {"450 nm": 46, "550 nm": 48, "633 nm": 50, "650 nm": 51}, "permittivity_at_633_nm": {"ε1": 2.4, "ε2": 18}, "interband_ε2": {"0.5 eV": 68, "0.75 eV": 43, "1 eV": 30, "1.25 eV": 21, "1.5 eV": 20, "2 eV": 18, "3 eV": 14, "5 eV": 13}, "colour_CIELAB": {"L*": 75, "a*": 1, "b*": 2, "C*": 2}, "sunlight_absorbed_by_an_opaque_piece_percent": 46, "daylight_through_a_10_nm_film_percent": 26, "width_of_hyperbolic_range_eV": 0.0, "absorption_of_a_small_sphere_in_water_um2_per_um3": {"400 to 700 nm": 14, "700 to 1350 nm": 6.1}, "mean_interband_ε2_from_800_to_2500_nm": 34}, "structure": {"cell": {"a": 2.949, "c": 8.836}, "sites": [["Ti", "1a", 0, 0, 0], ["Ta", "1b", 0, 0, 0.5], ["In", "2h", 0.5, 0.5, 0.2476]], "relaxed_in": "r²SCAN", "starting_structure": "a guess, made by putting other elements into a known structure and scaling its cell"}, "ground_state": {"method": "r²SCAN", "program": "dft", "energy_above_hull_meV_per_atom": 126, "magnetic_order": "antiferromagnetic"}, "notes_on_the_results": {"notes": ["The free electrons' plasma energy is 3.51 eV (3.9 across c and 2.7 along c). The plasmon is given for light polarised across c, where the crystal conducts best. That polarisation's ε₁ first rises through zero at 1.28 eV, but with an ε₂ of 22 that is too damped to count as a plasmon. The lowest zero that is sharp, or has little loss, is the plasmon at 14.64 eV.", "Up to 8 eV, the mean ε₂ of the transitions between bands has a local peak of 15 at 5.5 eV. For light polarised across c, the ε₂ of the transitions between bands is already over 1 at 0.3 eV, the lowest energy that is looked at, so no onset is given. A clear window, in which it stays under 1 just above the plasmon, is looked for only where the plasmon lies under 5 eV.", "At 633 nm, depending on the polarisation, it reflects 51% across c and 48% along c, a contrast of 4 points by the unrounded values.", "The absorption of a small sphere of it in water has no strong, clear peak between 0.5 and 5 eV, but rises to 34 μm² per μm³ by 5 eV. The sphere's plasmon needs ε₁ near −3.5 and a small ε₂.", "From 5.01 eV to 5.75 eV, ε₁ is negative for one polarisation and positive for another, and that is the widest of several such stretches. But to count as hyperbolic it has to be larger in size than ε₂ in both, and no such range is 0.05 eV wide. Within that stretch it comes nearest at 5.39 eV, where ε is −2.0 + 15i across c and 1.6 + 12i along c.", "The remaining notes are on the crystal's structure and ground state.", "Only some starts reach its moments, and DFT often gives such a metal moments that the real one lacks, so this one's may not be real."]}, "run_times": {"this_property": ["r²SCAN single point with independent-particle optics (8 atoms, 1,440 k-points, 720-point k-mesh for the optics, 117 bands, k·p interpolation between the k-points, spin-polarised): 66 s on 16 vCPUs (Intel Xeon)."]}}